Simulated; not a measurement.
{"formula": "Pu3Au4Al2", "space_group": "C2/m", "property": "magnetic ground state among collinear orders", "method": {"name": "r²SCAN", "program": "dft", "known_error": "On compounds of Ce, Yb and the actinides in our tests, it told rightly whether a magnet has a net moment or is an antiferromagnet in 29 of 41, and gave moments to 30 of 43 that have no magnetic order."}, "notes": ["The moments are spins alone, and a site's is that within a sphere whose radius is about 0.4 of its atom's shortest bond.", "A label such as Pu1 counts that element's sites, in the structure's order.", "The values with spin–orbit coupling rest on a further run, with no atom moved and the spins started along c. All the others leave it out. A small change in an actinide's spin doesn't show that the coupling matters little.", "A partly filled 5f shell has several states in r²SCAN, and a calculation can end in one that is up to 0.1 eV per atom above the lowest, with another gap and another ranking of the magnetic orders. In our tests, r²SCAN's volumes for metals with moments on plutonium ran from 6% too small to 10% too large.", "The moments on plutonium are the spins alone, without the orbital moment, which opposes the spin and is usually as large or larger. The real moments on plutonium, and their order, may be quite different, and in many such metals they vanish. With five 5f electrons plutonium's real moment is about 1 μB at most, and with six it is zero, so a larger spin here doesn't mean a larger real moment.", "The fillings of the 5f orbitals in these states weren't compared, so some of the difference between them may not be a coupling of the spins.", "DFT can miss strong correlation in the 5f bands of plutonium, so the real states at the Fermi level may be quite different.", "r²SCAN can give a metal moments that are too large, or that the real one lacks, and can choose the wrong order."], "caution": "Some of these results are doubtful; see the notes after them.", "values": {"magnetic_order": "antiferromagnetic", "kind_of_order_is_decided_in_this_method": false, "net_moment_μB_per_formula_unit": 0.0, "site_moments_μB": {"Pu1": [5.16, -5.16], "Pu2": [5.0, -5.0]}, "with_spin_orbit": {"sizes_of_spin_moments_μB": {"Pu": {"from": 4.74, "to": 4.91}}}, "without_it_on_the_same_k_points": {"sizes_of_spin_moments_μB": {"Pu": {"from": 5.01, "to": 5.16}}}, "list_of_orders": [{"order": "spins opposed in all of the Pu2–Pu2 pairs at 3.35 Å, half of the Pu1–Pu2 pairs at 3.76 Å and half at 4.33 Å", "energy_meV_per_magnetic_atom": -35}, {"order": "the ground state's order (spins opposed in all of the Pu2–Pu2 pairs at 3.35 Å, all of the Pu1–Pu2 pairs at 3.76 Å and all at 4.33 Å)", "energy_meV_per_magnetic_atom": -33}, {"order": "spins opposed in all of the Pu2–Pu2 pairs at 3.35 Å, none of the Pu1–Pu2 pairs at 3.76 Å and all at 4.33 Å", "energy_meV_per_magnetic_atom": -18.3}, {"order": "parallel spins", "energy_meV_per_magnetic_atom": 0}]}, "structure": {"cell": {"a": 10.973, "b": 4.556, "c": 10.74, "beta": 132.35}, "sites": [["Pu", "2a", 0, 0, 0], ["Pu", "4i", 0.0467, 0, 0.6841], ["Au", "4i", 0.3187, 0, 0.4055], ["Au", "4i", 0.3564, 0, 0.0732], ["Al", "4i", 0.3295, 0, 0.6684]], "relaxed_in": "r²SCAN", "starting_structure": "a calculated one from the Open Quantum Materials Database"}, "ground_state": {"method": "r²SCAN", "program": "dft", "energy_above_hull_meV_per_atom": 0}, "notes_on_the_results": {"notes": ["By their coarse meshes of k-points, the list's energies can be several meV off.", "The crystal's relaxation moved far from the starting structure.", "The magnetic order is undecided, since the lowest states are too close to rank with confidence. One of them has a net moment of 5.4 μB per formula unit, and the values are for another. Spins are opposed in all of the Pu2–Pu2 pairs at 3.35 Å and in all of the Pu1–Pu2 pairs at 3.76 Å. The spins form alternating (001) layers, 2.5 to 2.9 Å apart.", "This is the lowest state found from 21 collinear starts. The list's distances and energies, per Pu, are from rougher runs with fewer k-points, on one structure close to the final one. With the two compared states relaxed and with the full k-points, this state lies 31 meV per Pu below parallel spins. The order that is lowest in the list ends 2.3 meV per Pu above this one. The list leaves out further states, from −16.1 up.", "Spin–orbit coupling takes the ground state's density of states at the Fermi level from 0.83 to 1.02 per eV per atom. So large a change may come from a sharp peak, and is then unreliable."]}}